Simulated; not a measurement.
{"formula": "Zr4Pd2N", "space_group": "Fd-3m", "property": "orbital make-up of the electronic states", "method": {"name": "r²SCAN, with Löwdin's projections of the states", "program": "our DFT code", "known_error": "In our tests on 61 crystals, our DFT code and VASP agreed within 0.05 eV on a centre and 1 point on a share nine times in ten, but another choice of orbitals often changes a share by 10 to 60% of itself, and typically moves a centre by 0.1 eV, or by 0.3 for an early metal's d and 0.7 for a metal's p."}, "notes": ["Our DFT code projects the states on free atoms' orbitals, made orthogonal by Löwdin's method, and our own script averages over energy, so counts and shares are approximate.", "A shell's centre is the mean energy of the middle 80% of its filled states, over all its element's atoms, and its marks are the means around their 10% and 90% points. Its count includes its share of the bonds, so a formally empty shell has one too.", "What a shell has below the lowest energy that is counted, as in the 2s bands of N, O and F, is left out, so its count can be short.", "Energies are from the Fermi level, and states are counted down to −12 eV. A shell may have gaps between its marks, so its centre is a mean and needn't be a level. Weight in a distant band can pull a mark far out, and the centre too.", "Densities of states are of both spins, and are converged to about 5%, except beside narrow peaks and in dips. Those at the Fermi level are averaged over about 0.1 eV, so beside a steep edge they take in its tail.", "The rest of the states lies in shells that aren't named, such as most elements' outer s, or in no orbital, as between the atoms. Most metals' empty p shells aren't projected on, so their neighbours' counts and shares take in part of that weight."], "values": {"filled_shells": {"Zr 4d": {"electrons_per_atom": 2.9, "centre_eV": -2.32, "lower_mark_eV": -5.0, "upper_mark_eV": -0.3}, "Pd 4d": {"electrons_per_atom": 9.1, "centre_eV": -3.92, "lower_mark_eV": -4.7, "upper_mark_eV": -2.8}, "N 2p": {"electrons_per_atom": 4.1, "centre_eV": -4.62, "lower_mark_eV": -5.8, "upper_mark_eV": -3.1}}, "states_at_the_fermi_level_per_eV_per_atom": 0.64, "mean_states_per_eV_per_atom_in_ranges_from_the_fermi_level": {"−1.5 to 0 eV": 0.67, "−0.3 to 0 eV": 0.63, "0 to 0.3 eV": 0.83, "0 to 1.5 eV": 0.67}, "shares_at_the_fermi_level_percent": {"Zr 4d": 74, "Pd 4d": 11, "the rest": 15}, "states_at_the_fermi_level_per_eV_per_atom_of_its_element": {"Zr 4d": 0.83, "Pd 4d": 0.25, "N 2p": 0.019}}, "structure": {"origin_choice": 2, "cell": {"a": 12.487}, "sites": [["Zr", "16c", 0, 0, 0], ["Zr", "48f", 0.4441, 0.125, 0.125], ["Pd", "32e", 0.2152, 0.2152, 0.2152], ["N", "16d", 0.5, 0.5, 0.5]], "relaxed_in": "r²SCAN", "starting_structure": "a calculated one from the Materials Project"}, "ground_state": {"method": "r²SCAN", "program": "our DFT code", "energy_above_hull_meV_per_atom": 0, "magnetic_order": "none"}, "notes_on_the_results": {"notes": ["Within 1.5 eV of the Fermi level the density of states, per eV and atom and averaged over about 0.1 eV, is highest (1.54) at +0.35 eV. It stays above half of that from +0.18 to +0.58 eV. Within 1.5 eV of the Fermi level it is lowest (0.26) at +0.85 eV."]}, "run_times": {"this_property": ["Our DFT code, r²SCAN single point with density of states (28 atoms, 5×5×5 k-mesh, 9×9×9 k-mesh for the density of states): 35 s on 16 vCPUs (AMD EPYC)."]}}